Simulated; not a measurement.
{"formula": "Mo3PdN", "space_group": "Cmmm", "property": "relaxed structure and formation energy", "method": {"name": "r²SCAN", "program": "dft", "known_error": "On compounds other than oxides and halides in our tests, it missed measured formation enthalpies by 0.06 eV per atom and volumes by 1.6% on average. Its competing phases and elements may have used any of our builds. Put on one zero, their energies agreed within 0.13 meV per atom in nine of ten, but about one magnetic run in fifty ended in another state."}, "notes": ["A learned potential took the relaxation's first steps, and DFT finished it. No distortion of lower symmetry was looked for, except any that an order of spins or orbitals brings, so the crystal may be unstable against one.", "The hull is built from a list of measured and predicted phases of these elements, in the same method. Most of those were relaxed by a learned potential and then loosely by DFT, which in a few left the potential's cell as it was.", "In our tests the cohesive energies of 22 transition metals missed by 0.4 eV per atom on average, and a compound carries its elements' errors in proportion.", "The states at the Fermi level are averaged over about 0.1 eV.", "A label such as Mo1 counts that element's sites, in the structure's order.", "The formation energy is relative to bcc Mo, fcc Pd (ferromagnetic in r²SCAN, unlike the real metal; the moments lower that metal by about 10 meV per Pd atom) and N₂ molecules.", "Our list of phases has no other structure of this formula, so none was compared."], "values": {"formation_energy_eV_per_atom": -0.162, "energy_above_hull_meV_per_atom": 90, "cohesive_energy_eV_per_atom": 5.32, "band_gap_eV": 0.0, "states_at_fermi_level_per_eV_per_atom": 0.59, "unenhanced_sommerfeld_coefficient_mJ_per_K2_per_mol_of_atoms": 1.38, "density_g_per_cm3": 10.1, "volume_Å3_per_atom": 13.43, "magnetic_order": "none", "dimensions_of_bonding": 3, "is_polar": false, "nearest_neighbours_Å": {"Mo–N": 2.05, "Pd–Pd": 2.8}, "neighbours": {"Mo1": "2 N at 2.09 Å (180° apart), 8 Mo (2 at 2.84, 4 at 2.87 and 2 at 2.89 Å) and 4 Pd at 2.89 Å", "Mo2": "2 N at 2.06 Å (80° apart), 8 Mo at 2.62 to 3.16 Å and 4 Pd at 2.81 Å", "Mo3": "2 N at 2.05 Å (173° apart), 3 Pd (1 at 2.82 and 2 at 2.89 Å) and 9 Mo (4 at 2.87, 1 at 2.89 and 4 at 2.97 Å)", "Pd": "1 Pd at 2.80 Å and 11 Mo (4 at 2.81, 1 at 2.82 and 6 at 2.89 Å) [cuboctahedron]", "N": "6 Mo (2 at 2.05, 2 at 2.06 and 2 at 2.09 Å) [NMo₆ octahedron, angles 86 to 100°]"}, "lowest_mixture_of_other_formulas": [{"formula": "Mo3Pd2N", "space_group": "P4_132", "share_of_atoms": 0.6, "formation_energy_eV_per_atom": -0.238, "structure_is_from": "the Materials Project"}, {"formula": "Mo", "share_of_atoms": 0.217}, {"formula": "Mo5N6", "space_group": "P6_3/mcm", "share_of_atoms": 0.183, "formation_energy_eV_per_atom": -0.595, "structure_is_by_analogy": true}], "energy_above_that_mixture_meV_per_atom": 90}, "structure": {"cell": {"a": 5.78, "b": 11.328, "c": 4.102}, "sites": [["Mo", "4e", 0.25, 0.25, 0], ["Mo", "4g", 0.2268, 0, 0], ["Mo", "4j", 0, 0.3723, 0.5], ["Pd", "4j", 0, 0.1234, 0.5], ["N", "4i", 0, 0.3828, 0]], "relaxed_in": "r²SCAN", "before_relaxation": {"source": "a calculated one from the Alexandria database", "space_group": "Cmmm", "cell": {"a": 5.822, "b": 11.422, "c": 4.133}, "sites": [["Mo", "4e", 0.25, 0.25, 0], ["Mo", "4g", 0.2274, 0, 0], ["Mo", "4j", 0, 0.3728, 0.5], ["Pd", "4j", 0, 0.1238, 0.5], ["N", "4i", 0, 0.382, 0]]}}, "notes_on_the_results": {"notes": ["No lower state came from starting with parallel or opposed spins."]}, "run_times": {"relaxation_and_ground_state": ["The learned potential PET-MAD, first guess at the structure, which DFT may not use (10 atoms): 8 s on 4 vCPUs (AMD EPYC).", "r²SCAN single point, 10 runs (10 atoms): from 13 s (64 k-points, spin-polarised) to 34 s (648 k-points) on 4 vCPUs (Intel Xeon), summing to 3.8 min.", "r²SCAN single point, 2 runs (spin-polarised, light settings): 23 s (10 atoms, 240 k-points) and 57 s (20 atoms, 144 k-points) on 16 vCPUs (Intel Xeon).", "r²SCAN relaxation, 2 runs (10 atoms): 12 s (280 k-points, 6 steps) and 16 s (648 k-points, 4 steps) on 16 vCPUs (Intel Xeon).", "r²SCAN single point with band energies (10 atoms, 320 k-points, bands at 257 k-points): 14 s on 16 vCPUs (Intel Xeon).", "Together these used 48 vCPU-minutes."]}}